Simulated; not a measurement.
{"formula": "InMo3Se3", "space_group": "P6_3/m", "property": "vacancy", "of": {"defect": "Mo vacancy", "charge": 0}, "method": {"name": "r²SCAN+rVV10 supercell, relaxed in a fixed cell", "program": "dft", "known_error": "In 25 pure metals the vacancy's energy was 0.3 eV from the measured one on average and up to 1.1 eV off; no alloy or metallic compound was checked, and of magnetic compounds only two oxides, whose O vacancies were 0.3 and 0.9 eV too high."}, "caution": "The crystal's structure or ground state is in some doubt; see the notes after the results.", "values": {"formation_energy_with_its_atom_put_in_its_element_eV": null, "element_as": null, "change_of_net_moment_muB": null}, "structure": {"cell": {"a": 8.889, "c": 4.487}, "sites": [["In", "2c", "1/3", "2/3", 0.25], ["Mo", "6h", 0.1516, -0.0339, 0.25], ["Se", "6h", -0.0701, 0.6292, 0.25]], "relaxed_in": "r²SCAN+rVV10", "starting_structure": "a calculated one from the Materials Project"}, "ground_state": {"method": "r²SCAN+rVV10", "program": "dft", "energy_above_hull_meV_per_atom": 6, "magnetic_order": "none"}, "notes_on_the_results": {"notes": ["Its energy isn't settled. It seems to shift the Fermi level of so small a supercell, which can make its energy far too high. In a supercell of 70 atoms that repeats every 10.0 Å, the calculation gave 2.15 eV for the vacancy, against bcc Mo (space group Im-3m). The cell's net moment changed by 0.30 μB. A lone vacancy's energy in this crystal may be very different, so nothing here counts as a value. A learned potential (PET-OMat) gave DFT its first guess.", "The remaining notes are on the crystal's structure and ground state.", "The crystal's relaxation moved far from the starting structure.", "The ground state's bands, in r²SCAN+rVV10, touch or overlap only slightly, and that functional can close a real gap."]}, "run_times": {"this_property": ["The learned potential PET-OMat, relaxations of a supercell with a vacancy (69 atoms, 1 defect position): 38 s on 16 vCPUs (AMD EPYC).", "r²SCAN+rVV10 relaxation in a fixed cell, 5 runs (8 k-points): from 67 s (70 atoms, 5 steps) to 2.8 min (69 atoms, spin-polarised, 4 steps) on 16 vCPUs (AMD EPYC), summing to 9.2 min.", "r²SCAN+rVV10 single point, 6 runs (69 atoms, spin-polarised): from 73 s (8 k-points) to 4.2 min (24 k-points) on 16 vCPUs (AMD EPYC), summing to 12 min.", "r²SCAN+rVV10 single point, 2 runs (14 atoms): 15 s (40 k-points) and 31 s (120 k-points) on 4 vCPUs (AMD EPYC).", "Together these used 5.7 vCPU-hours.", "Its runs, timed or not, include those on the perfect crystal, but not any shared ones behind its element's energy."]}}